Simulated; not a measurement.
{"formula": "Cs2Sr2NpO6", "space_group": "C2/m", "property": "Mössbauer parameters", "of": {"nucleus": "237Np"}, "method": {"name": "r²SCAN", "program": "dft", "known_error": "In our tests its isomer shifts missed 6 measured ones by 6 mm/s on average, of a range of 92."}, "notes": ["The parameters are for atoms at rest. They are calculated with harder PAW data than usual. Velocities are for the γ ray of 59.54 keV. They are calculated without the U, on the structure and in the magnetic order that r²SCAN+U gave. The coupling is eQVzz, for the ground level's tabulated quadrupole moment Q of +3886 mb (Stone, IAEA, INDC(NDS)-0833, 2021).", "The isomer shift is against NpAl₂, from the density at the nucleus by a straight line that is fitted to the measured shifts of 6 sites. So few sites, of which only one is in a metal, make the known error itself unsure. The one of Np(VI) was missed by 16 mm/s when it was left out of the fit. We haven't compared this nucleus's calculated couplings with measured ones.", "Spin–orbit coupling is left out, which can move the gradients at and beside Np. In our tests it moved some heavy elements' by next to nothing, and Bi's in Bi₂Se₃ by over half.", "The gradients are those of the magnetic state, whose order, uneven filling of the orbitals or slight distortion can give a site a gradient or an asymmetry that the structure's symmetry forbids.", "The line was fitted to shifts from −57 to +35 mm/s, so one outside that range may be further off.", "The remaining notes are on the crystal's structure and ground state.", "The ground state's moments on neptunium are the spins alone, without the orbital moments that spin–orbit coupling brings. The real moments on neptunium, and their order, may be quite different, or they may vanish.", "With spin–orbit coupling a gap in r²SCAN+U is usually too narrow, so it needn't be nearer the real one than the gap without.", "r²SCAN+U can choose the wrong magnetic order, or give one to a crystal that really has none."], "caution": "The crystal's structure or ground state is in some doubt; see the notes after the results.", "values": {"sites": {"Np": {"isomer_shift_mm_per_s": -60, "quadrupole_coupling_mm_per_s": null}}}, "structure": {"cell": {"a": 6.348, "b": 10.736, "c": 7.222, "beta": 106.92}, "sites": [["Cs", "4g", 0, 0.1707, 0], ["Sr", "4h", 0, 0.3363, 0.5], ["Np", "2c", 0, 0, 0.5], ["O", "4i", 0.2198, 0, 0.3341], ["O", "8j", 0.1915, 0.1434, 0.6601]], "relaxed_in": "r²SCAN+U (U = 1 eV on Np)", "starting_structure": "a calculated one from the Alexandria database"}, "ground_state": {"method": "r²SCAN+U", "program": "dft", "energy_above_hull_meV_per_atom": 22, "magnetic_order": "ferromagnetic", "kind_of_order_is_decided_in_this_method": false}, "notes_on_the_results": {"notes": ["At Np the calculation gives a quadrupole coupling eQVzz of +60.78 mm/s, from Vzz = +31.1 at 56° to its shortest bond (to O) and η = 0.26, with Vzz in 10²¹ V/m².", "No quadrupole coupling is given as a value, since the f shell may be partly filled, and this calculation can't be relied on for which of its orbitals are filled.", "No hyperfine field is given, since at Np it usually comes mostly from the 5f electrons' orbital moment, which needs spin–orbit coupling.", "The remaining notes are on the crystal's structure and ground state.", "The magnetic order is undecided, since the lowest states are too close to rank with confidence.", "The electrons with a U may settle in several states, and this is the lowest that a search found in this cell."]}, "run_times": {"this_property": ["r²SCAN single point (11 atoms, 45 k-points, spin-polarised): 27 s on 4 vCPUs (Intel Xeon).", "r²SCAN single point (11 atoms, 180 k-points, spin-polarised): 22 s on 16 vCPUs (Intel Xeon).", "r²SCAN single point with electric field gradients (11 atoms, 180 k-points, spin-polarised, 800 eV cutoff): 57 s on 16 vCPUs (Intel Xeon).", "Together these used 23 vCPU-minutes."]}}